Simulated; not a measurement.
{"formula": "Hf3MoZn2", "space_group": "Cmmm", "property": "plasma frequency and Fermi velocity", "method": {"name": "r²SCAN", "program": "The DFT code and BoltzTraP2 26.3.1", "known_error": "In our tests on 28 metals, its plasma frequencies missed the measured ones by 13% in the median and were mostly too high, most of all in the magnets Fe and FeSn, at 1.7 and 2.6 times the measured."}, "notes": ["BoltzTraP2 interpolated the bands from 2940 irreducible k-points. The sums over the Fermi surface are at 300 K, without spin–orbit coupling. The plasma frequency is Drude's, unscreened. All electrons are taken to have one mean free path λ, which isn't calculated. Correlations that make electrons heavier are left out."], "structure": {"cell": {"a": 4.693, "b": 14.14, "c": 6.526}, "sites": [["Hf", "4k", 0, 0, 0.2469], ["Hf", "8n", 0, 0.3315, 0.2426], ["Mo", "4i", 0, 0.1626, 0], ["Zn", "2b", 0.5, 0, 0], ["Zn", "2c", 0.5, 0, 0.5], ["Zn", "4j", 0, 0.1663, 0.5]], "relaxed_in": "r²SCAN", "starting_structure": "a calculated one from the Alexandria database"}, "values": {"plasma_frequency_eV": 2.73, "rms_fermi_velocity_1e5_m_per_s": 2.59, "resistivity_times_mean_free_path_1e-16_ohm_m2": 18.5, "lowest_plasma_frequency_eV": 2.24, "highest_plasma_frequency_eV": 3.07, "resistivity_times_mean_free_path_along_best_axis_1e-16_ohm_m2": 14.8, "resistivity_times_mean_free_path_along_worst_axis_1e-16_ohm_m2": 25.4}, "ground_state": {"method": "r²SCAN", "program": "dft", "energy_above_hull_meV_per_atom": 5, "magnetic_order": "none"}, "notes_on_the_results": {"notes": ["The plasma frequency is 3.07 eV along c, 2.83 along a and 2.24 along b, with a root mean square of 2.73. On their own k-mesh, these sums have 0.77 states per eV and atom at the Fermi level.", "The resistivity times λ is 14.8 × 10⁻¹⁶ Ω m² along c, 17.9 along a and 25.4 along b, with a harmonic mean of 18.5."]}, "run_times": {"this_property": ["r²SCAN single point with band energies, 10 runs (12 atoms, 192 k-points): from 12 s (bands at 70 k-points) to 65 s (bands at 1,470 k-points) on 16 vCPUs (AMD EPYC), summing to 6.1 min.", "BoltzTraP2, band interpolation and Boltzmann transport, 5 runs (12 atoms, 6 bands): from 3 s (70 irreducible k-points) to 54 s (2,940 irreducible k-points) on 4 vCPUs (AMD EPYC), summing to 71 s.", "Together these used 1.7 vCPU-hours."]}}